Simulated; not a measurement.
{"formula": "Cr3N2", "space_group": "C2/m", "property": "electric field gradients and quadrupole couplings", "method": {"name": "r²SCAN", "program": "dft", "known_error": "In our tests on 74 crystals, none a known magnet or with a U, 83 quadrupole couplings lay typically 10% from the measured ones, but small ones can be far off, and in four salts with nearly degenerate d orbitals Fe's Mössbauer splittings were mostly 1.6 to 3 times too large."}, "notes": ["The gradients are for atoms at rest. Vzz is the tensor's principal value of largest size. A coupling is the size of eQVzz/h, for the isotope's tabulated quadrupole moment Q (Stone, IAEA, INDC(NDS)-0833, 2021). A site's number counts its element's sites in the structure's order.", "The gradients are those of the magnetic state, whose order, uneven filling of the orbitals or slight distortion can give a site a gradient or an asymmetry that the structure's symmetry forbids. Where it makes a site's atoms differ, the largest is given. An NQR line leaves out the hyperfine field of that order, which would split it.", "The remaining notes are on the crystal's structure and ground state.", "r²SCAN can give a metal moments that are too large, or that the real one lacks, and can choose the wrong order.", "r²SCAN puts the magnetic metals Cr, Fe and Co too low in energy beside many of their compounds, so this crystal's energy above the hull may be too high."], "caution": "Some of these results are doubtful; see the notes after them.", "values": {"sites": {"Cr1": {"Vzz_1e21_V_per_m2": 7.4, "asymmetry": 0.1, "isotope": "53Cr", "quadrupole_coupling_size_MHz": 26.9, "highest_NQR_line_MHz": 13.5}, "Cr2": {"Vzz_1e21_V_per_m2": 4.86, "asymmetry": 0.72, "isotope": "53Cr", "quadrupole_coupling_size_MHz": 17.6, "highest_NQR_line_MHz": 9.55}, "Cr3": {"Vzz_1e21_V_per_m2": 2.7, "asymmetry": 0.1, "isotope": "53Cr", "quadrupole_coupling_size_MHz": 9.81, "highest_NQR_line_MHz": 4.91}, "Cr4": {"Vzz_1e21_V_per_m2": -3.33, "asymmetry": 0.92, "isotope": "53Cr", "quadrupole_coupling_size_MHz": 12.1, "highest_NQR_line_MHz": 6.84}, "Cr5": {"Vzz_1e21_V_per_m2": -1.02, "asymmetry": 0.25, "isotope": "53Cr", "quadrupole_coupling_size_MHz": 3.7, "highest_NQR_line_MHz": 1.87}, "N1": {"Vzz_1e21_V_per_m2": -0.5, "asymmetry": 0.71, "Vzz_axis": "along b", "isotope": "14N", "quadrupole_coupling_size_MHz": 0.248, "highest_NQR_line_MHz": 0.23}, "N2": {"Vzz_1e21_V_per_m2": -1.5, "asymmetry": 0.96, "Vzz_axis": "along b", "isotope": "14N", "quadrupole_coupling_size_MHz": 0.742, "highest_NQR_line_MHz": 0.734}, "N3": {"Vzz_1e21_V_per_m2": 0.37, "asymmetry": 0.65, "Vzz_axis": "at 59° to its shortest bond (to Cr)", "isotope": "14N", "quadrupole_coupling_size_MHz": 0.185, "highest_NQR_line_MHz": 0.169}}}, "structure": {"cell": {"a": 13.647, "b": 2.843, "c": 7.723, "beta": 104.27}, "sites": [["Cr", "2a", 0, 0, 0], ["Cr", "4i", 0.0444, 0, 0.6663], ["Cr", "4i", 0.3046, 0, 0.3922], ["Cr", "4i", 0.3295, 0, 0.065], ["Cr", "4i", 0.367, 0, 0.7256], ["N", "4i", 0.1104, 0, 0.4662], ["N", "4i", 0.1991, 0, 0.1481], ["N", "4i", 0.4793, 0, 0.1705]], "relaxed_in": "r²SCAN", "starting_structure": "a calculated one from the Alexandria database"}, "ground_state": {"method": "r²SCAN", "program": "dft", "energy_above_hull_meV_per_atom": 265, "magnetic_order": "antiferromagnetic"}, "notes_on_the_results": {"notes": ["By Löwdin's projections, N1's p orbital along the axis of Vzz holds 1.42 electrons, and the two across it 1.42 each on average; N2's p orbital along the axis of Vzz holds 1.44 electrons, and the two across it 1.41 each on average; N3's p orbital along the axis of Vzz holds 1.43 electrons, and the two across it 1.44 each on average. These counts move charge from anions to cations, so they compare only between sites with like neighbours, and to about 0.03 electron. In our tests an imbalance of under 0.2 electron followed the gradient poorly.", "At Cr1, Cr2, Cr3, Cr4 and Cr5, a coarser mesh of k-points may change the gradient by up to a quarter, or by 0.04 × 10²¹ V/m² where it is small.", "Where the asymmetry is near 1, Vzz's sign and axis say little.", "The remaining notes are on the crystal's structure and ground state.", "Another structure of this formula, one from the Materials Project in space group I4/mmm, lies 182 meV per atom below the crystal."]}, "run_times": {"this_property": ["r²SCAN single point with electric field gradients, 2 runs (30 atoms, spin-polarised): 72 s (180 k-points) and 2.1 min (400 k-points) on 16 vCPUs.", "r²SCAN single point (30 atoms, 324 k-points, spin-polarised): 98 s on 16 vCPUs (AMD EPYC).", "Together these used 79 vCPU-minutes."]}}